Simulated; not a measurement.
{"formula": "LaScSe3", "space_group": "Pnma", "property": "band gap under pressure", "method": {"name": "r²SCAN+rVV10, from cells of slightly less and more volume with the shape and atoms relaxed, at 0 K", "program": "dft", "known_error": "In our tests of r²SCAN on nine mostly stiff crystals without moments, the gap's dE/d ln V was on average 1.0 eV from the measured one and its dE/dP 7 meV per GPa, though a soft crystal's error per GPa can be many times that."}, "caution": "Some of these results are doubtful; see the notes after them.", "structure": {"cell": {"a": 8.43, "b": 4.096, "c": 14.088}, "sites": [["La", "4c", 0.0862, 0.25, 0.1735], ["Sc", "4c", 0.3401, 0.25, 0.9469], ["Se", "4c", 0.19, 0.25, 0.784], ["Se", "4c", 0.3433, 0.25, 0.514], ["Se", "4c", 0.4784, 0.25, 0.1152]], "relaxed_in": "r²SCAN+rVV10", "starting_structure": "a calculated one from the Alexandria database"}, "values": {"gap_slope_with_pressure_meV_per_GPa": -2.9, "gap_slope_with_log_volume_eV": 0.21, "least_direct_gap_slope_with_log_volume_eV": 0.21, "hydrostatic_bulk_modulus_GPa": 70.0}, "ground_state": {"method": "r²SCAN+rVV10", "program": "dft", "energy_above_hull_meV_per_atom": 21, "band_gap_eV": 0.23, "magnetic_order": "none"}, "notes_on_the_results": {"notes": ["With 1% less and more volume (steps of 0.01 in ln V), and the shape and atoms relaxed, the pressure changes by +0.72 and −0.68 GPa, which is a bulk modulus of 70.0 GPa. Each 1% of volume changes a by 0.50%, b by 0.24% and c by 0.26%.", "The r²SCAN+rVV10 gap changes by −3 meV when squeezed and by +2 meV when stretched, so dE/d ln V is 0.21 eV and dE/dP is −2.9 meV per GPa.", "The gap stays direct, so the least direct gap has nearly the same slope.", "A slope of under 1 eV in the volume is within the method's error, so even its sign is unsure.", "The remaining notes are on the crystal's structure and ground state.", "The crystal lies 21 meV per atom above another structure of this formula, one from our own calculations in space group Pnma too but with its atoms arranged differently.", "In r²SCAN+rVV10, a gap as narrow as this crystal's is often half the real one, or less."]}, "run_times": {"this_property": ["r²SCAN+rVV10 relaxation in a fixed cell, 8 runs (20 atoms, 84 k-points): from 12 s (1 step) to 85 s (5 steps) on 16 vCPUs, summing to 4.3 min.", "r²SCAN+rVV10 single point with band energies, 3 runs (20 atoms, 48 k-points, bands at 84 k-points): 18 to 46 s each on 16 vCPUs, summing to 92 s.", "Together these used 93 vCPU-minutes."]}}